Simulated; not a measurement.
{"series": "Ions by the loss of X from MoCl5X, in the gas", "what_changes": "the ligand X", "about": "These values are gathered from the members' own records, and the series may have further members that aren't given here. A pair of members is compared in the methods that have both. The methods disagree on it if two put it in opposite orders, each by more than any stated margin, and it's otherwise too close to tell if one is within that margin. Signs are counted likewise. A percentage is null where the mean size is within the margin. Agreement between methods doesn't show that they're right.", "quantities": [{"quantity": "the threshold at 0 K of dissociative attachment, with the electron on what is lost, in eV", "methods_and_checks": ["A threshold is the least energy that an electron has to bring for the parts at rest, with no barrier or resonance calculated, and a negative one means that the step gives out energy. Single points in PySCF, in a triple-zeta basis with diffuse functions (quadruple zeta for CCSD(T)), on ωB97X-D3(BJ) structures, with a shared spin–orbit shift and, unless the value is vertical, zero-point energy. A member may never have been made. Each ion has the lowest form that any start reached. Other isomers weren't searched for, and may lie lower. Thresholds of attachment aren't checked against measurements."], "members": [{"member": "e⁻ + MoMeCl5 → MoCl5 + CH3⁻ (X = Me)", "ωB97M-V": 0.27, "PBE0-D3(BJ)": 0.47, "r²SCAN-D4": 0.57, "B2GP-PLYP-D3(BJ)": 0.66, "CCSD(T)": 0.51}, {"member": "e⁻ + Mo(iPr)Cl5 → MoCl5 + iPr⁻ (X = iPr, isopropyl)", "note": "Mo(iPr)Cl5 has 1 further Mo–H contact at a bonding distance (2.03 Å).", "ωB97M-V": 0.74, "PBE0-D3(BJ)": 0.83, "r²SCAN-D4": 0.87, "B2GP-PLYP-D3(BJ)": 1.04}, {"member": "e⁻ + Mo(tBu)Cl5 → MoCl5 + tBu⁻ (X = tBu, tert-butyl)", "note": "Mo(tBu)Cl5 has 1 further Mo–H contact at a bonding distance (1.97 Å).", "ωB97M-V": 0.42, "PBE0-D3(BJ)": 0.47, "r²SCAN-D4": 0.49, "B2GP-PLYP-D3(BJ)": 0.7}, {"member": "e⁻ + Mo(CF3)Cl5 → MoCl5 + CF3⁻ (X = CF3, trifluoromethyl)", "note": "ωB97M-V lies 0.30 eV outside the other functionals' range for this value, so the main value is unsure. In smaller compounds of transition metals where it did so, CCSD(T) usually lay towards the others.", "ωB97M-V": -1.56, "PBE0-D3(BJ)": -1.26, "r²SCAN-D4": -0.99, "B2GP-PLYP-D3(BJ)": -1.05}, {"member": "e⁻ + MoPhCl5 → MoCl5 + Ph⁻ (X = Ph)", "note": "ωB97M-V lies 0.32 eV outside the other functionals' range for this value, so the main value is unsure. In smaller compounds of transition metals where it did so, CCSD(T) usually lay towards the others.", "ωB97M-V": -0.5, "PBE0-D3(BJ)": -0.18, "r²SCAN-D4": -0.04, "B2GP-PLYP-D3(BJ)": 0.12}, {"member": "e⁻ + MoFCl5 → MoCl5 + F⁻ (X = F)", "note": "CCSD(T) is unsure, since its triples move it by 0.61 eV for this value.", "ωB97M-V": -0.83, "PBE0-D3(BJ)": -0.51, "r²SCAN-D4": -0.03, "B2GP-PLYP-D3(BJ)": -0.36, "CCSD(T)": -0.54}, {"member": "e⁻ + MoCl6 → MoCl5 + Cl⁻ (X = Cl)", "note": "ωB97M-V is 0.41 eV from CCSD(T) for this value, so the main value is unsure. CCSD(T) is unsure, since its triples move it by 0.75 eV for this value.", "ωB97M-V": -2.66, "PBE0-D3(BJ)": -2.21, "r²SCAN-D4": -1.87, "B2GP-PLYP-D3(BJ)": -1.9, "CCSD(T)": -2.25}, {"member": "e⁻ + MoCl5(NCO) → MoCl5 + NCO⁻ (X = NCO, isocyanato)", "note": "ωB97M-V lies 0.48 eV outside the other functionals' range for this value, so the main value is unsure. In smaller compounds of transition metals where it did so, CCSD(T) usually lay towards the others.", "ωB97M-V": -2.22, "PBE0-D3(BJ)": -1.75, "r²SCAN-D4": -1.39, "B2GP-PLYP-D3(BJ)": -1.48}, {"member": "e⁻ + MoCl5(NH2) → MoCl5 + NH2⁻ (X = NH2, amido)", "ωB97M-V": 0.56, "PBE0-D3(BJ)": 0.84, "r²SCAN-D4": 1.02, "B2GP-PLYP-D3(BJ)": 1.09, "CCSD(T)": 0.9}, {"member": "e⁻ + MoCl5(NHMe) → MoCl5 + NHMe⁻ (X = NHMe, methylamido)", "note": "ωB97M-V lies 0.31 eV outside the other functionals' range for this value, so the main value is unsure. In smaller compounds of transition metals where it did so, CCSD(T) usually lay towards the others.", "ωB97M-V": 0.82, "PBE0-D3(BJ)": 1.13, "r²SCAN-D4": 1.35, "B2GP-PLYP-D3(BJ)": 1.54}, {"member": "e⁻ + MoCl5(NHtBu) → MoCl5 + NHtBu⁻ (X = NHtBu, tert-butylamido)", "ωB97M-V": 0.45, "PBE0-D3(BJ)": 0.75, "r²SCAN-D4": 0.86, "B2GP-PLYP-D3(BJ)": 1.19}, {"member": "e⁻ + MoCl5(NiPr2) → MoCl5 + NiPr2⁻ (X = NiPr2, diisopropylamido)", "note": "In ωB97M-V, MoCl5(NiPr2) is a mixture of spins (⟨S²⟩ is 0.98, against 0.00 for a pure singlet), and no energy is corrected for that.", "ωB97M-V": 0.34, "PBE0-D3(BJ)": 0.45, "r²SCAN-D4": 0.41, "B2GP-PLYP-D3(BJ)": 0.44}, {"member": "e⁻ + MoCl5(hmds) → MoCl5 + hmds⁻ (X = hmds, bis(trimethylsilyl)amido)", "ωB97M-V": -1.27, "PBE0-D3(BJ)": -1.05, "r²SCAN-D4": -1.04}, {"member": "e⁻ + MoCl5(OH) → MoCl5 + OH⁻ (X = OH, hydroxo)", "ωB97M-V": -0.01, "PBE0-D3(BJ)": 0.28, "r²SCAN-D4": 0.61, "B2GP-PLYP-D3(BJ)": 0.44, "CCSD(T)": 0.25}, {"member": "e⁻ + MoCl5(OSiMe3) → MoCl5 + OSiMe3⁻ (X = OSiMe3, trimethylsiloxo)", "note": "ωB97M-V lies 0.35 eV outside the other functionals' range for this value, so the main value is unsure. In smaller compounds of transition metals where it did so, CCSD(T) usually lay towards the others.", "ωB97M-V": -0.59, "PBE0-D3(BJ)": -0.24, "r²SCAN-D4": -0.01, "B2GP-PLYP-D3(BJ)": 0.07}, {"member": "e⁻ + MoCl5(SH) → MoCl5 + SH⁻ (X = SH, sulfanyl)", "note": "ωB97M-V is 0.42 eV from CCSD(T) for this value, so the main value is unsure. CCSD(T) is unsure, since its triples move it by 0.63 eV for this value.", "ωB97M-V": -1.82, "PBE0-D3(BJ)": -1.44, "r²SCAN-D4": -1.25, "B2GP-PLYP-D3(BJ)": -1.02, "CCSD(T)": -1.4}, {"member": "e⁻ + MoCl5(SMe) → MoCl5 + SMe⁻ (X = SMe, methanethiolato)", "note": "In ωB97M-V, MoCl5(SMe) is a mixture of spins (⟨S²⟩ is 1.01, against 0.00 for a pure singlet), and no energy is corrected for that.", "ωB97M-V": -1.08, "PBE0-D3(BJ)": -0.85, "r²SCAN-D4": -0.86, "B2GP-PLYP-D3(BJ)": -0.89}]}, {"quantity": "the threshold at 0 K of dissociative ionisation, in eV", "methods_and_checks": ["A threshold is the least energy that an electron has to bring for the parts at rest, with no barrier or resonance calculated, and a negative one means that the step gives out energy. Single points in PySCF, in a triple-zeta basis with diffuse functions (quadruple zeta for CCSD(T)), on ωB97X-D3(BJ) structures, with a shared spin–orbit shift and, unless the value is vertical, zero-point energy. A member may never have been made. Each ion has the lowest form that any start reached. Other isomers weren't searched for, and may lie lower. The check that follows covers only the members that are marked as within it. On 16 measured thresholds of dissociative ionisation (of halomethanes, three hydrides and three carbonyls), ωB97M-V is off by a mean of 0.25 eV (2.1%), which passes the limit of 3% that was set beforehand, as do its trends."], "members": [{"member": "e⁻ + MoMeCl5 → MoCl5⁺ + CH3 + 2 e⁻ (X = Me)", "ωB97M-V": 9.78, "PBE0-D3(BJ)": 9.57, "r²SCAN-D4": 9.32, "B2GP-PLYP-D3(BJ)": 9.49, "CCSD(T)": 9.72}, {"member": "e⁻ + Mo(iPr)Cl5 → MoCl5⁺ + iPr + 2 e⁻ (X = iPr, isopropyl)", "note": "Mo(iPr)Cl5 has 1 further Mo–H contact at a bonding distance (2.03 Å). ωB97M-V lies 0.33 eV outside the other functionals' range for this value, so the main value is unsure. In smaller compounds of transition metals where it did so, CCSD(T) usually lay towards the others.", "ωB97M-V": 9.92, "PBE0-D3(BJ)": 9.59, "r²SCAN-D4": 9.33, "B2GP-PLYP-D3(BJ)": 9.57}, {"member": "e⁻ + Mo(tBu)Cl5 → MoCl5⁺ + tBu + 2 e⁻ (X = tBu, tert-butyl)", "note": "Mo(tBu)Cl5 has 1 further Mo–H contact at a bonding distance (1.97 Å). ωB97M-V lies 0.31 eV outside the other functionals' range for this value, so the main value is unsure. In smaller compounds of transition metals where it did so, CCSD(T) usually lay towards the others.", "ωB97M-V": 9.75, "PBE0-D3(BJ)": 9.4, "r²SCAN-D4": 9.14, "B2GP-PLYP-D3(BJ)": 9.44}, {"member": "e⁻ + Mo(CF3)Cl5 → MoCl5⁺ + CF3 + 2 e⁻ (X = CF3, trifluoromethyl)", "ωB97M-V": 9.74, "PBE0-D3(BJ)": 9.41, "r²SCAN-D4": 9.4, "B2GP-PLYP-D3(BJ)": 9.48}, {"member": "e⁻ + MoPhCl5 → MoCl5⁺ + Ph + 2 e⁻ (X = Ph)", "ωB97M-V": 10.09, "PBE0-D3(BJ)": 9.91, "r²SCAN-D4": 9.7, "B2GP-PLYP-D3(BJ)": 10.06}, {"member": "e⁻ + MoFCl5 → MoCl5⁺ + F + 2 e⁻ (X = F)", "ωB97M-V": 11.97, "PBE0-D3(BJ)": 11.88, "r²SCAN-D4": 12.14, "B2GP-PLYP-D3(BJ)": 11.87, "CCSD(T)": 11.97}, {"member": "e⁻ + MoCl6 → MoCl5⁺ + Cl + 2 e⁻ (X = Cl)", "ωB97M-V": 10.39, "PBE0-D3(BJ)": 10.48, "r²SCAN-D4": 10.59, "B2GP-PLYP-D3(BJ)": 10.48, "CCSD(T)": 10.44}, {"member": "e⁻ + MoCl5(NCO) → MoCl5⁺ + NCO + 2 e⁻ (X = NCO, isocyanato)", "ωB97M-V": 10.73, "PBE0-D3(BJ)": 10.84, "r²SCAN-D4": 10.84, "B2GP-PLYP-D3(BJ)": 10.99}, {"member": "e⁻ + MoCl5(NH2) → MoCl5⁺ + NH2 + 2 e⁻ (X = NH2, amido)", "ωB97M-V": 10.7, "PBE0-D3(BJ)": 10.55, "r²SCAN-D4": 10.44, "B2GP-PLYP-D3(BJ)": 10.62, "CCSD(T)": 10.78}, {"member": "e⁻ + MoCl5(NHMe) → MoCl5⁺ + NHMe + 2 e⁻ (X = NHMe, methylamido)", "ωB97M-V": 10.67, "PBE0-D3(BJ)": 10.57, "r²SCAN-D4": 10.48, "B2GP-PLYP-D3(BJ)": 10.78}, {"member": "e⁻ + MoCl5(NHtBu) → MoCl5⁺ + NHtBu + 2 e⁻ (X = NHtBu, tert-butylamido)", "ωB97M-V": 10.65, "PBE0-D3(BJ)": 10.52, "r²SCAN-D4": 10.38, "B2GP-PLYP-D3(BJ)": 10.8}, {"member": "e⁻ + MoCl5(NiPr2) → MoCl5⁺ + NiPr2 + 2 e⁻ (X = NiPr2, diisopropylamido)", "note": "In ωB97M-V, MoCl5(NiPr2) is a mixture of spins (⟨S²⟩ is 0.98, against 0.00 for a pure singlet), and no energy is corrected for that.", "ωB97M-V": 10.55, "PBE0-D3(BJ)": 10.26, "r²SCAN-D4": 9.94, "B2GP-PLYP-D3(BJ)": 10.06}, {"member": "e⁻ + MoCl5(hmds) → MoCl5⁺ + hmds + 2 e⁻ (X = hmds, bis(trimethylsilyl)amido)", "ωB97M-V": 10.8, "PBE0-D3(BJ)": 10.56, "r²SCAN-D4": 10.29, "B2GP-PLYP-D3(BJ)": 11.04}, {"member": "e⁻ + MoCl5(OH) → MoCl5⁺ + OH + 2 e⁻ (X = OH, hydroxo)", "ωB97M-V": 11.16, "PBE0-D3(BJ)": 11.03, "r²SCAN-D4": 11.11, "B2GP-PLYP-D3(BJ)": 11.06, "CCSD(T)": 11.2}, {"member": "e⁻ + MoCl5(OSiMe3) → MoCl5⁺ + OSiMe3 + 2 e⁻ (X = OSiMe3, trimethylsiloxo)", "ωB97M-V": 11.77, "PBE0-D3(BJ)": 11.67, "r²SCAN-D4": 11.64, "B2GP-PLYP-D3(BJ)": 11.91}, {"member": "e⁻ + MoCl5(SH) → MoCl5⁺ + SH + 2 e⁻ (X = SH, sulfanyl)", "ωB97M-V": 9.91, "PBE0-D3(BJ)": 9.92, "r²SCAN-D4": 9.84, "B2GP-PLYP-D3(BJ)": 10.04, "CCSD(T)": 10.01}, {"member": "e⁻ + MoCl5(SMe) → MoCl5⁺ + SMe + 2 e⁻ (X = SMe, methanethiolato)", "note": "In ωB97M-V, MoCl5(SMe) is a mixture of spins (⟨S²⟩ is 1.01, against 0.00 for a pure singlet), and no energy is corrected for that.", "ωB97M-V": 10.18, "PBE0-D3(BJ)": 10.02, "r²SCAN-D4": 9.72, "B2GP-PLYP-D3(BJ)": 9.71}], "agreement": {"margin": 0.05, "all methods": {"on_each_member's_sign": {"agree": 17, "disagree": 0}, "on_each_pair's_order": {"agree": 110, "disagree": 15, "too_close_to_tell": 11}}, "PBE0-D3(BJ) against ωB97M-V": {"on_each_member's_sign": {"agree": 17, "disagree": 0}, "on_each_pair's_order": {"agree": 120, "disagree": 2, "too_close_to_tell": 14}, "mean_difference": -0.152, "mean_absolute_difference_as_percent_of_the_mean_size": 1.7, "mean_absolute_difference_in_changes_between_members_as_percent_of_their_mean_size": 20.9}, "r²SCAN-D4 against ωB97M-V": {"on_each_member's_sign": {"agree": 17, "disagree": 0}, "on_each_pair's_order": {"agree": 114, "disagree": 12, "too_close_to_tell": 10}, "mean_difference": -0.262, "mean_absolute_difference_as_percent_of_the_mean_size": 3.0, "mean_absolute_difference_in_changes_between_members_as_percent_of_their_mean_size": 42.1}, "B2GP-PLYP-D3(BJ) against ωB97M-V": {"on_each_member's_sign": {"agree": 17, "disagree": 0}, "on_each_pair's_order": {"agree": 119, "disagree": 3, "too_close_to_tell": 14}, "mean_difference": -0.08, "mean_absolute_difference_as_percent_of_the_mean_size": 2.0, "mean_absolute_difference_in_changes_between_members_as_percent_of_their_mean_size": 38.1}, "CCSD(T) against ωB97M-V": {"on_each_member's_sign": {"agree": 6, "disagree": 0}, "on_each_pair's_order": {"agree": 15, "disagree": 0}, "mean_difference": 0.035, "mean_absolute_difference_as_percent_of_the_mean_size": 0.5, "mean_absolute_difference_in_changes_between_members_as_percent_of_their_mean_size": 7.0}}}, {"quantity": "the threshold at 0 K of dissociative attachment, with the electron on what remains, in eV", "methods_and_checks": ["A threshold is the least energy that an electron has to bring for the parts at rest, with no barrier or resonance calculated, and a negative one means that the step gives out energy. Single points in PySCF, in a triple-zeta basis with diffuse functions (quadruple zeta for CCSD(T)), on ωB97X-D3(BJ) structures, with a shared spin–orbit shift and, unless the value is vertical, zero-point energy. A member may never have been made. Each ion has the lowest form that any start reached. Other isomers weren't searched for, and may lie lower. Thresholds of attachment aren't checked against measurements."], "members": [{"member": "e⁻ + MoMeCl5 → MoCl5⁻ + CH3 (X = Me)", "note": "ωB97M-V is 0.44 eV from CCSD(T) for this value, so the main value is unsure. CCSD(T) is unsure, since its triples move it by 0.91 eV for this value.", "ωB97M-V": -4.07, "PBE0-D3(BJ)": -3.7, "r²SCAN-D4": -3.45, "B2GP-PLYP-D3(BJ)": -3.37, "CCSD(T)": -3.63}, {"member": "e⁻ + Mo(iPr)Cl5 → MoCl5⁻ + iPr (X = iPr, isopropyl)", "note": "Mo(iPr)Cl5 has 1 further Mo–H contact at a bonding distance (2.03 Å).", "ωB97M-V": -3.94, "PBE0-D3(BJ)": -3.67, "r²SCAN-D4": -3.44, "B2GP-PLYP-D3(BJ)": -3.29}, {"member": "e⁻ + Mo(tBu)Cl5 → MoCl5⁻ + tBu (X = tBu, tert-butyl)", "note": "Mo(tBu)Cl5 has 1 further Mo–H contact at a bonding distance (1.97 Å).", "ωB97M-V": -4.11, "PBE0-D3(BJ)": -3.87, "r²SCAN-D4": -3.63, "B2GP-PLYP-D3(BJ)": -3.42}, {"member": "e⁻ + Mo(CF3)Cl5 → MoCl5⁻ + CF3 (X = CF3, trifluoromethyl)", "ωB97M-V": -4.12, "PBE0-D3(BJ)": -3.86, "r²SCAN-D4": -3.37, "B2GP-PLYP-D3(BJ)": -3.38}, {"member": "e⁻ + MoPhCl5 → MoCl5⁻ + Ph (X = Ph)", "note": "ωB97M-V lies 0.41 eV outside the other functionals' range for this value, so the main value is unsure. In smaller compounds of transition metals where it did so, CCSD(T) usually lay towards the others.", "ωB97M-V": -3.77, "PBE0-D3(BJ)": -3.36, "r²SCAN-D4": -3.07, "B2GP-PLYP-D3(BJ)": -2.8}, {"member": "e⁻ + MoFCl5 → MoCl5⁻ + F (X = F)", "note": "ωB97M-V is 0.49 eV from CCSD(T) for this value, so the main value is unsure. CCSD(T) is unsure, since its triples move it by 1.24 eV for this value.", "ωB97M-V": -1.89, "PBE0-D3(BJ)": -1.39, "r²SCAN-D4": -0.63, "B2GP-PLYP-D3(BJ)": -0.99, "CCSD(T)": -1.39}, {"member": "e⁻ + MoCl6 → MoCl5⁻ + Cl (X = Cl)", "note": "ωB97M-V is 0.55 eV from CCSD(T) for this value, so the main value is unsure. CCSD(T) is unsure, since its triples move it by 1.30 eV for this value.", "ωB97M-V": -3.47, "PBE0-D3(BJ)": -2.79, "r²SCAN-D4": -2.18, "B2GP-PLYP-D3(BJ)": -2.38, "CCSD(T)": -2.92}, {"member": "e⁻ + MoCl5(NCO) → MoCl5⁻ + NCO (X = NCO, isocyanato)", "note": "ωB97M-V lies 0.70 eV outside the other functionals' range for this value, so the main value is unsure. In smaller compounds of transition metals where it did so, CCSD(T) usually lay towards the others.", "ωB97M-V": -3.13, "PBE0-D3(BJ)": -2.43, "r²SCAN-D4": -1.93, "B2GP-PLYP-D3(BJ)": -1.87}, {"member": "e⁻ + MoCl5(NH2) → MoCl5⁻ + NH2 (X = NH2, amido)", "note": "ωB97M-V is 0.58 eV from CCSD(T) for this value, so the main value is unsure. CCSD(T) is unsure, since its triples move it by 1.08 eV for this value.", "ωB97M-V": -3.16, "PBE0-D3(BJ)": -2.72, "r²SCAN-D4": -2.33, "B2GP-PLYP-D3(BJ)": -2.24, "CCSD(T)": -2.58}, {"member": "e⁻ + MoCl5(NHMe) → MoCl5⁻ + NHMe (X = NHMe, methylamido)", "note": "ωB97M-V lies 0.49 eV outside the other functionals' range for this value, so the main value is unsure. In smaller compounds of transition metals where it did so, CCSD(T) usually lay towards the others.", "ωB97M-V": -3.19, "PBE0-D3(BJ)": -2.7, "r²SCAN-D4": -2.29, "B2GP-PLYP-D3(BJ)": -2.08}, {"member": "e⁻ + MoCl5(NHtBu) → MoCl5⁻ + NHtBu (X = NHtBu, tert-butylamido)", "note": "ωB97M-V lies 0.46 eV outside the other functionals' range for this value, so the main value is unsure. In smaller compounds of transition metals where it did so, CCSD(T) usually lay towards the others.", "ωB97M-V": -3.21, "PBE0-D3(BJ)": -2.74, "r²SCAN-D4": -2.39, "B2GP-PLYP-D3(BJ)": -2.06}, {"member": "e⁻ + MoCl5(NiPr2) → MoCl5⁻ + NiPr2 (X = NiPr2, diisopropylamido)", "note": "ωB97M-V lies 0.30 eV outside the other functionals' range for this value, so the main value is unsure. In smaller compounds of transition metals where it did so, CCSD(T) usually lay towards the others. In ωB97M-V, MoCl5(NiPr2) is a mixture of spins (⟨S²⟩ is 0.98, against 0.00 for a pure singlet), and no energy is corrected for that.", "ωB97M-V": -3.31, "PBE0-D3(BJ)": -3.01, "r²SCAN-D4": -2.83, "B2GP-PLYP-D3(BJ)": -2.8}, {"member": "e⁻ + MoCl5(hmds) → MoCl5⁻ + hmds (X = hmds, bis(trimethylsilyl)amido)", "note": "ωB97M-V lies 0.36 eV outside the other functionals' range for this value, so the main value is unsure. In smaller compounds of transition metals where it did so, CCSD(T) usually lay towards the others. The double hybrid lies 0.66 eV outside the other functionals' range for this value. Either side may be wrong, as where one determinant describes a species badly. Its own record has more doubts.", "ωB97M-V": -3.06, "PBE0-D3(BJ)": -2.7, "r²SCAN-D4": -2.48, "B2GP-PLYP-D3(BJ)": -1.82}, {"member": "e⁻ + MoCl5(OH) → MoCl5⁻ + OH (X = OH, hydroxo)", "note": "ωB97M-V is 0.54 eV from CCSD(T) for this value, so the main value is unsure. CCSD(T) is unsure, since its triples move it by 1.15 eV for this value.", "ωB97M-V": -2.7, "PBE0-D3(BJ)": -2.24, "r²SCAN-D4": -1.66, "B2GP-PLYP-D3(BJ)": -1.8, "CCSD(T)": -2.16}, {"member": "e⁻ + MoCl5(OSiMe3) → MoCl5⁻ + OSiMe3 (X = OSiMe3, trimethylsiloxo)", "note": "ωB97M-V lies 0.49 eV outside the other functionals' range for this value, so the main value is unsure. In smaller compounds of transition metals where it did so, CCSD(T) usually lay towards the others.", "ωB97M-V": -2.09, "PBE0-D3(BJ)": -1.6, "r²SCAN-D4": -1.13, "B2GP-PLYP-D3(BJ)": -0.95}, {"member": "e⁻ + MoCl5(SH) → MoCl5⁻ + SH (X = SH, sulfanyl)", "note": "ωB97M-V is 0.60 eV from CCSD(T) for this value, so the main value is unsure. CCSD(T) is unsure, since its triples move it by 1.18 eV for this value.", "ωB97M-V": -3.95, "PBE0-D3(BJ)": -3.34, "r²SCAN-D4": -2.93, "B2GP-PLYP-D3(BJ)": -2.82, "CCSD(T)": -3.35}, {"member": "e⁻ + MoCl5(SMe) → MoCl5⁻ + SMe (X = SMe, methanethiolato)", "note": "ωB97M-V lies 0.42 eV outside the other functionals' range for this value, so the main value is unsure. In smaller compounds of transition metals where it did so, CCSD(T) usually lay towards the others. In ωB97M-V, MoCl5(SMe) is a mixture of spins (⟨S²⟩ is 1.01, against 0.00 for a pure singlet), and no energy is corrected for that.", "ωB97M-V": -3.67, "PBE0-D3(BJ)": -3.25, "r²SCAN-D4": -3.05, "B2GP-PLYP-D3(BJ)": -3.15}], "agreement": {"margin": 0.05, "all methods": {"on_each_member's_sign": {"agree": 17, "disagree": 0}, "on_each_pair's_order": {"agree": 110, "disagree": 15, "too_close_to_tell": 11}}, "PBE0-D3(BJ) against ωB97M-V": {"on_each_member's_sign": {"agree": 17, "disagree": 0}, "on_each_pair's_order": {"agree": 120, "disagree": 2, "too_close_to_tell": 14}, "mean_difference": 0.439, "mean_absolute_difference_as_percent_of_the_mean_size": 13.1, "mean_absolute_difference_in_changes_between_members_as_percent_of_their_mean_size": 21.0}, "r²SCAN-D4 against ωB97M-V": {"on_each_member's_sign": {"agree": 17, "disagree": 0}, "on_each_pair's_order": {"agree": 114, "disagree": 12, "too_close_to_tell": 10}, "mean_difference": 0.826, "mean_absolute_difference_as_percent_of_the_mean_size": 24.7, "mean_absolute_difference_in_changes_between_members_as_percent_of_their_mean_size": 42.3}, "B2GP-PLYP-D3(BJ) against ωB97M-V": {"on_each_member's_sign": {"agree": 17, "disagree": 0}, "on_each_pair's_order": {"agree": 119, "disagree": 3, "too_close_to_tell": 14}, "mean_difference": 0.919, "mean_absolute_difference_as_percent_of_the_mean_size": 27.5, "mean_absolute_difference_in_changes_between_members_as_percent_of_their_mean_size": 38.4}, "CCSD(T) against ωB97M-V": {"on_each_member's_sign": {"agree": 6, "disagree": 0}, "on_each_pair's_order": {"agree": 15, "disagree": 0}, "mean_difference": 0.535, "mean_absolute_difference_as_percent_of_the_mean_size": 16.7, "mean_absolute_difference_in_changes_between_members_as_percent_of_their_mean_size": 7.0}}}]}